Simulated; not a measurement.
{"formula": "Rb2Mo2O7", "space_group": "Ama2", "property": "spin–orbit splittings at the band edges", "method": {"name": "r²SCAN with spin–orbit coupling", "program": "dft", "known_error": "In our tests on 11 semiconductors with no atom heavier than tellurium, r²SCAN's split-off energies were typically 5% under the measured ones (in Carrier and Wei, arXiv:cond-mat/0403409), while its gaps are usually too narrow, and its spin splittings have had only one test against measurement (Sakano et al., arXiv:1205.3005)."}, "notes": ["The bands, and so the gap, were made self-consistent with spin–orbit coupling, with no atom moved.", "Coordinates of k are in the reciprocal axes of the conventional cell.", "The remaining notes are on the crystal's structure and ground state.", "A real form can lie above another if it is made at high pressure or temperature. DFT can also misrank two forms, as r²SCAN puts rutile above anatase, and hcp Co above bcc.", "In a wide-gap oxide of Ti, V, Nb, Ta, Mo or W, the gap in r²SCAN is typically 0 to 15% below the measured edge of absorption, by our tests."], "caution": "The crystal's structure or ground state is in some doubt; see the notes after the results.", "structure": {"cell": {"a": 11.918, "b": 12.881, "c": 10.267}, "sites": [["Rb", "4a", 0, 0, 0], ["Rb", "4b", 0.25, 0.0166, 0.2406], ["Rb", "4b", 0.25, 0.2486, 0.479], ["Rb", "4b", 0.25, 0.2876, 0.9991], ["Mo", "4a", 0, 0, 0.5652], ["Mo", "4b", 0.25, 0.0327, 0.7898], ["Mo", "8c", 0.0136, 0.2473, 0.7323], ["O", "4b", 0.25, 0.024, 0.9608], ["O", "4b", 0.25, 0.1621, 0.7414], ["O", "8c", 0.0317, 0.1421, 0.6085], ["O", "8c", 0.0383, 0.2053, 0.891], ["O", "8c", 0.1014, 0.3498, 0.6878], ["O", "8c", 0.1113, 0.4814, 0.9619], ["O", "8c", 0.1237, 0.2068, 0.2261], ["O", "8c", 0.1238, 0.4719, 0.2329]], "relaxed_in": "r²SCAN", "starting_structure": "a measured one from the Crystallography Open Database"}, "values": {"r²SCAN_gap_without_the_coupling_eV": 3.77, "r²SCAN_gap_with_the_coupling_eV": 3.75, "valence_top_at": "zone-boundary point k = (0, 1, 0)", "conduction_bottom_at": "near k = (0, 0.33, 0)", "valence_spin_splitting_meV": 0, "valence_spin_splitting_coefficient_α_eV_Å": "under 0.05", "conduction_spin_splitting_meV": 6, "conduction_spin_splitting_coefficient_α_eV_Å": "under 0.05"}, "ground_state": {"method": "r²SCAN", "program": "dft", "energy_above_hull_meV_per_atom": 6, "magnetic_order": "none"}, "notes_on_the_results": {"notes": ["Without the coupling, neither edge is a threefold level that lies clear of the other bands, so no split-off energy is given.", "Spins at the valence edge: the band's two branches lie within 1 meV of each other. Near the zone-boundary point k = (0, 1, 0) they have no splitting that is linear in k, or one with a coefficient under 0.05 eV Å. The fit gives about 0.006, which is too small to be resolved here.", "Spins at the conduction edge: the band's two branches lie 6.4 meV apart. The edge lies 0.163 Å⁻¹ from Γ, where time reversal makes them meet, and 6.1 meV lower than the band there. Near Γ they have no splitting that is linear in k, or one with a coefficient under 0.05 eV Å. The fit gives about 0.025, which is too small to be resolved here.", "The remaining notes are on the crystal's structure and ground state.", "The crystal lies 6 meV per atom above another structure of this formula, one built by analogy with a form of K₂Mo₂O₇, in space group P-1."]}, "run_times": {"this_property": ["r²SCAN+SOC single point with band energies (44 atoms, 16 k-points, with a search for the band edges over many further k-points): 5.5 min on 16 vCPUs (AMD EPYC)."]}}